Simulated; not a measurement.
{"formula": "Co3P6O20", "space_group": "C222_1", "property": "refractive index and optical absorption", "method": {"name": "r²SCAN+U by independent particles, moved to HSE06's gap, without excitons, local fields, phonons or spin–orbit coupling", "program": "dft", "known_error": "We have no test on magnets, and in our tests on 54 other crystals with direct gaps over 1.2 eV, it missed the refractive index measured below the gap by 3% on average."}, "notes": ["HSE06 can hold up moments and open a false gap in a compound that is really a metal, as many with one d electron or a mixed valence are.", "The onsets share the error of HSE06's gap. In our tests on 44 magnetic insulators of 3d metals, HSE06 missed the measured gap, mostly an edge of absorption, by 0.7 eV on average, and was usually too wide.", "The remaining notes are on the crystal's structure and ground state.", "In our tests on oxides, the gap in r²SCAN with a U missed measured ones by 0.5 eV on average, and was about as often too wide as too narrow.", "r²SCAN+U can choose the wrong magnetic order, or give one to a crystal that really has none."], "caution": "Some of these results are doubtful; see the notes after them.", "structure": {"cell": {"a": 10.123, "b": 13.142, "c": 12.239}, "sites": [["Co", "4a", 0.1392, 0, 0], ["Co", "4b", 0, 0.2422, 0.25], ["Co", "4b", 0, 0.7002, 0.25], ["P", "8c", 0.0556, 0.2031, 0.5151], ["P", "8c", 0.2313, 0.1394, 0.683], ["P", "8c", 0.2377, 0.0602, 0.2229], ["O", "8c", 0.0105, 0.2874, 0.5921], ["O", "8c", 0.0318, 0.1095, 0.9731], ["O", "8c", 0.0772, 0.2405, 0.4016], ["O", "8c", 0.1242, 0.3479, 0.2021], ["O", "8c", 0.1295, 0.137, 0.2108], ["O", "8c", 0.1307, 0.4007, 0.7625], ["O", "8c", 0.1387, 0.194, 0.7582], ["O", "8c", 0.1942, 0.0212, 0.6857], ["O", "8c", 0.1992, 0.1673, 0.5595], ["O", "8c", 0.2448, 0.5004, 0.6166]], "relaxed_in": "r²SCAN+U (U = 2.3 eV on Co)", "starting_structure": "a calculated one from the Materials Project"}, "values": {"refractive_index_at_long_wavelengths": 1.98, "electronic_permittivity": 3.92, "refractive_index_at_589_nm": 1.38, "refractive_index_at_589_nm_by_polarisation": {"along a": 1.85, "along b": 1.55, "along c": 1.26}, "birefringence_at_long_wavelengths": 0.275, "birefringence_at_589_nm": 0.592, "abbe_number": null, "onset_of_direct_absorption_at_1_per_μm_eV": 1.57, "onset_above_band_gap_eV": 0.05, "onset_of_direct_absorption_at_10_per_μm_eV": 1.65, "direct_absorption_at_589_nm_per_μm": 19, "efficiency_of_an_ideal_solar_cell_0.5_μm_thick_by_direct_absorption_percent": 29.9}, "ground_state": {"method": "r²SCAN+U", "program": "dft", "energy_above_hull_meV_per_atom": 88, "magnetic_order": "ferrimagnetic", "kind_of_order_is_decided_in_this_method": false}, "notes_on_the_results": {"notes": ["Every transition is moved up by 1.17 eV, which makes the least direct gap 1.56 eV, as in HSE06. The band gap in HSE06 is 1.53 eV, and without phonons nothing is absorbed between the two.", "The transition across r²SCAN+U's least direct gap, at Γ, is forbidden or nearly so: its Kane energy 2|p|²/m is under 0.01 eV. No transition at that point up to 3.0 eV higher has a mean Kane energy of 1 eV. But absorption is strong just above that gap, so the transition across the least direct gap doesn't describe the edge.", "The polarisations' onsets lie close together: their spread, from where one reaches 1 per μm to where all do, is 0.07 eV.", "Up to 9 eV, the mean ε₂, smoothed by 0.1 eV, has peaks of 4.3 at 1.8 eV, 2.5 at 2.9 eV, 1.4 at 4.3 eV and 1.4 at 4.9 eV.", "Light of 589 nm lies above the direct gap, so the index there is the real part of a complex one, which we haven't tested and which can change fast with the wavelength. The mean index rises by 0.0089 from 656 to 486 nm, for an Abbe number of 38.8, which doesn't count, since the crystal absorbs at or near those wavelengths.", "Sunlight (AM1.5G) offers 28.0 mA/cm² above the band gap of 1.53 eV, of which a film 500 nm thick on a mirror, with no reflection at its front, absorbs 26.4. With only the radiative loss of a perfect absorber with that gap, a film's efficiency would be 29.9%. That is as uncertain as the absorption near the edge.", "The shift exceeds the gap that it corrects, so the strength of the absorption near the edge is uncertain. Where that absorption is strong, the index is uncertain too, even at long wavelengths. In a magnet one shift for all transitions is crude, and those within an ion's own shell, which colour many such crystals, are missing.", "The remaining notes are on the crystal's structure and ground state.", "Started from a learned potential's guess instead, DFT relaxes the crystal into another form, with space group C222_1 and 13.43 Å³ per atom, which is 7 meV per atom lower, and which the energy above the hull doesn't count.", "The magnetic order is undecided, since the lowest states are too close to rank with confidence."]}, "run_times": {"this_property": ["HSE06 single point with band energies (58 atoms, 8 k-points, bands at 3 k-points, spin-polarised): 2.1 min on 32 vCPUs (AMD EPYC).", "r²SCAN+U single point with independent-particle optics (58 atoms, 64 k-points, 407 bands, k·p interpolation between the k-points, spin-polarised): 6.0 min on 16 vCPUs (AMD EPYC).", "r²SCAN+U single point with independent-particle optics (58 atoms, 64 k-points, 1 k-point for the optics, 96 empty bands, spin-polarised): 13 min on 16 vCPUs (Intel Xeon).", "Together these used 6.2 vCPU-hours."]}}